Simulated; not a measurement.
{"formula": "La3Sn", "space_group": "I4/mmm", "property": "electric field gradients and quadrupole couplings", "method": {"name": "r²SCAN", "program": "dft", "known_error": "In our tests on 74 crystals, none a known magnet or with a U, 83 quadrupole couplings lay typically 10% from the measured ones, but small ones can be far off, and in four salts with nearly degenerate d orbitals Fe's Mössbauer splittings were mostly 1.6 to 3 times too large."}, "notes": ["The gradients are for atoms at rest. Vzz is the tensor's principal value of largest size. A coupling is the size of eQVzz/h, for the isotope's tabulated quadrupole moment Q (Stone, IAEA, INDC(NDS)-0833, 2021). A site's number counts its element's sites in the structure's order.", "Spin–orbit coupling is left out, which can move the gradients at and beside Sn. In our tests it moved some heavy elements' by next to nothing, and Bi's in Bi₂Se₃ by over half.", "The gradients are those of the magnetic state, whose order, uneven filling of the orbitals or slight distortion can give a site a gradient or an asymmetry that the structure's symmetry forbids. Where it makes a site's atoms differ, the largest is given. An NQR line leaves out the hyperfine field of that order, which would split it."], "caution": "Some of these results are doubtful; see the notes after them.", "structure": {"cell": {"a": 4.96, "c": 10.464}, "sites": [["La", "2a", 0, 0, 0], ["La", "4d", 0, 0.5, 0.25], ["Sn", "2b", 0, 0, 0.5]], "relaxed_in": "r²SCAN", "starting_structure": "a calculated one from the Alexandria database"}, "values": {"sites": {"La1": {"Vzz_1e21_V_per_m2": 19.0, "asymmetry": 0.0, "Vzz_axis": "along c", "isotope": "139La", "quadrupole_coupling_size_MHz": 94.5, "highest_NQR_line_MHz": 20.3}, "La2": {"Vzz_1e21_V_per_m2": -6.36, "asymmetry": 0.0, "Vzz_axis": "along c", "isotope": "139La", "quadrupole_coupling_size_MHz": 31.7, "highest_NQR_line_MHz": 6.79}, "Sn": {"Vzz_1e21_V_per_m2": 7.03, "asymmetry": 0.0}}}, "ground_state": {"method": "r²SCAN", "program": "dft", "energy_above_hull_meV_per_atom": 39, "magnetic_order": "antiferromagnetic"}, "notes_on_the_results": {"notes": ["At Sn, a coarser mesh of k-points may change the gradient by up to a quarter, or by 0.04 × 10²¹ V/m² where it is small.", "The remaining notes are on the crystal's structure and ground state.", "The crystal lies 39 meV per atom above another structure of this formula, one from the Materials Project in space group Pm-3m.", "DFT often gives a metal weak moments that the real one lacks, so this one's may not be real."]}, "run_times": {"this_property": ["r²SCAN single point with electric field gradients, 2 runs (8 atoms, spin-polarised): 13 s (726 k-points) and 46 s (1,568 k-points) on 16 vCPUs."]}}